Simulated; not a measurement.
{"step": "CHNH* → CH* + NH*", "face": "HfN(100)", "about": "Part of a network of reactions for the thermal atomic layer deposition of HfN on itself. The slab was cut from the crystal at rev-vdW-DF2's lattice (a = 4.529 Å), and is 6.9 Å thick, with its lowest 50% of atoms held and Hf and N outermost. In rev-vdW-DF2 it had the lowest surface energy of 6 endings with the film's own formula, of 6 low-index faces that aren't polar, each in its smallest cell. In rev-vdW-DF2's tests of this slab with Cl, CO and an adatom, a finer k-mesh than the energies' moved an energy of adsorption by up to 0.02 eV (1.1%), a wider cell (where the site was the same) by 0.01 eV (0.6%), and more held layers by 0.07 eV (3.0%), where the percentages are of those energies' mean size. Its low work function can bring the program's warning of density in the vacuum, but 7.5 Å more vacuum moved the energies of NH₃, NH₂ and Br by at most 0.001 eV (0.1% of their binding). Vibrations are taken on a rigid slab, so by the reduced mass the stretch of a bond to one of its N, other than H's, can be a quarter or more too low.", "method": "Plane-wave PAW DFT in our DFT code. rev-vdW-DF2 made the structures and vibrations, from starts that learned potentials proposed, and r²SCAN+rVV10, optB88-vdW and RPBE are single points on those structures. optB88-vdW is close kin to rev-vdW-DF2, so their agreement shows little, and RPBE has no dispersion, so it binds large fragments too weakly. A star marks what is adsorbed. Each fragment is alone in its cell on a clean face, where a film that grows is crowded and rough. Energies are electronic, with no zero-point energy unless they say so. The slab is Hf40N40, with its lowest 40 atoms held, in a cell of 1.03 nm² by 22.5 Å, with a dipole correction. Its k-mesh is 2×2 shifted for structures and 3×3 for energies, which are extrapolated from a Gaussian smearing of 0.2 eV. Each energy had a search for lower electronic states. rev-vdW-DF2's also tested for a magnet, and the other methods have spin only where it found one. Wavenumbers are with the slab held still, so by the reduced mass the stretch of a bond to one of its atoms is too low, by up to about half where that atom is much the lighter. Reactants and products are each at their lowest found, and apart, from runs that aren't among those timed here. Atoms count as bonded within 1.22 times the sum of their covalent radii plus 0.1 Å, and hollows of different stacking aren't told apart.", "search": "The learned potential PET-MAD began 18 scans and 40 guesses with the bonds half made, and refined the lowest, which it also tried at 24 other places. Another learned potential climbed from 32 copies of the lowest tops. DFT tried 2 of the lowest paths, and a lower one may exist. Moves between sites and conformers are taken to be faster than the step. One calculator jumped between all these structures, which is the likely cause of any warning on its trajectory's energy.", "known_errors": ["Against 15 barriers of small molecules on Ru, Rh, Ir and NiAl, derived from measurements (three are those of functionals that match molecular beams, one of them RPBE), the mean absolute error was 0.41 eV (46% of the mean size) in rev-vdW-DF2, 0.50 (55%) in r²SCAN+rVV10, 0.35 (39%) in optB88-vdW and 0.16 (18%) in RPBE. On average rev-vdW-DF2 put the 7 from the gas 0.56 eV (77%) too low, the 5 splittings on the surface 0.29 eV (31%) too low and the 3 recombinations 0.28 eV (22%) too high. In rev-vdW-DF2, 29 differences between them of over 0.2 eV (0.87 on average) were 58% off, and 86% had the right sign. So rev-vdW-DF2 missed our pass mark (0.2 eV and 25%, with differences under 50% off and 85% right in sign). RPBE met it. Trends between faces are barely tested. No measured case had a halogen, a precursor or a large ligand, or was on Mo or a silicide.", "A random 162 steps were searched again on PET-MAD alone, about three times as hard and from another seed. In rev-vdW-DF2 its top was over 0.1 eV lower (about 14% of a typical barrier) in 24, and that much higher in 11. Only 10 of the lower ones were converged saddles that lead to the products, and those were at most 0.5 eV lower.", "As a test of the program alone, VASP made r²SCAN+rVV10 single points on the same structures for 1099 steps of smaller fragments without spin. Its barriers differed from our DFT code's by a mean 0.004 eV (0.6% of their mean size), and by at most 0.03."], "outcome": "The top is a saddle that was converged on DFT's forces, with a negative curvature along its mode. DFT relaxations from its two sides gave the structures before and after it. Those could stop at 0.05 eV/Å, so either may be a shelf and no true minimum.", "top_above_the_reactants_eV": {"rev-vdW-DF2": 2.06, "r²SCAN+rVV10": 2.06, "optB88-vdW": 2.11, "RPBE": 2.18, "range": "0.12 eV, 6% of their mean size (0.05 eV without RPBE)"}, "reaction_energy_eV": {"rev-vdW-DF2": 1.04, "r²SCAN+rVV10": 0.79, "optB88-vdW": 1.0, "RPBE": 1.02, "range": "0.25 eV, 26% of their mean size (0.25 eV without RPBE)", "signs": "agree"}, "rates": {"about": "By transition-state theory, at kT/h over the highest in free energy of the top and the two sides, with no tunnelling, diffusion or count of equivalent paths. Where two fragments meet, a constant is per site, and is to be multiplied by both coverages. The adsorbate's atoms vibrate harmonically on a rigid slab, with imaginary modes and those under 50 cm⁻¹ raised to that, which understates the entropy of what is loosely bound.", "°C": [200, 300, 400], "forward": {"rev-vdW-DF2_zero_point_change_to_the_top_eV": -0.07, "rev-vdW-DF2_prefactor_over_the_top_at_300_°C_per_s": "5.8e+12", "log10_rate_constant_per_s": {"rev-vdW-DF2": [-8.5, -4.7, -2.1], "r²SCAN+rVV10": [-8.5, -4.7, -2.1], "optB88-vdW": [-9.0, -5.2, -2.4], "RPBE": [-9.8, -5.8, -3.0], "range": [1.3, 1.1, 0.9], "range_without_RPBE": [0.5, 0.5, 0.3]}}, "backward": {"rev-vdW-DF2_zero_point_change_to_the_top_eV": 0.02, "rev-vdW-DF2_prefactor_over_the_top_at_300_°C_per_s": "2.6e+12", "log10_rate_constant_per_s": {"rev-vdW-DF2": [1.3, 3.3, 4.6], "r²SCAN+rVV10": [-1.4, 1.0, 2.7], "optB88-vdW": [0.4, 2.5, 3.9], "RPBE": [-0.2, 2.0, 3.5], "range": [2.7, 2.3, 1.9], "range_without_RPBE": [2.7, 2.3, 1.9]}}}, "in_rev-vdW-DF2": {"apart": {"CHNH*": "C to 1 Hf; N to 1 Hf", "CH*": "C to 2 Hf and 1 N", "NH*": "N to 1 Hf"}, "along_the_path": {"before": {"eV_against_the_top_on_the_structures_mesh": -0.96, "parting_C1–N3_Å": 1.44, "bonded": "C to 3 Hf and 1 N; N to 1 Hf"}, "top": {"eV_against_the_top_on_the_structures_mesh": 0.0, "parting_C1–N3_Å": 2.12, "bonded": "C to 3 Hf and 1 N; N to 1 Hf"}, "after": {"eV_against_the_top_on_the_structures_mesh": -0.94, "parting_C1–N3_Å": 3.37, "bonded": "C to 2 Hf and 1 N; N to 1 Hf"}}, "at_the_top": {"bonds_to_the_slab_Å": {"C1–N(s)": [1.44], "C1–Hf(s)": [2.22, 2.53, 2.85], "N3–Hf(s)": [1.92]}, "own_bonds_Å": {"C1–H2": 1.1, "N3–H4": 1.02}, "bader_charge_e": -0.97, "bader_charges_e": {"C1": -0.13, "H2": -0.0, "N3": -1.19, "H4": 0.35}, "work_function_eV": {"clean": 2.87, "with_it": 3.04}, "d_band_centre_of_the_bonded_atoms_when_clean_eV": 1.44, "largest_move_of_a_slab_atom_Å": 0.42, "wavenumbers_cm-1": "325i 161 263 387 462 657 676 781 855 1102 2912 3501", "structure_Å": "C1 0.00 0.00 1.27; H2 -0.28 0.67 2.10; N3 -1.37 -1.36 2.15; H4 -1.20 -1.18 3.13; Hf(s) 0.57 2.41 -0.14; Hf(s) 1.61 -0.75 -0.06; Hf(s) -1.52 -1.76 0.27; N(s) -0.57 0.35 0.00"}}, "run_times": ["a search for a fragment's poses with the learned potential PET-MAD (84 atoms): 178 s on 16 vCPUs (AMD EPYC).", "a search for a step's saddles with the learned potential PET-MAD (84 atoms): 443 s on 16 vCPUs (AMD EPYC).", "rev-vdW-DF2 search for a saddle and its ends in our DFT code, with the learned potential PET-MAD choosing the steps, 2 runs (84 atoms): 702 to 742 s each on 16 vCPUs (AMD EPYC, Intel Xeon).", "rev-vdW-DF2 relaxation of a slab in our DFT code (80 atoms): 41 s on 16 vCPUs (AMD EPYC).", "rev-vdW-DF2 single point on a slab in our DFT code, with a search for lower electronic states, 3 runs (80 to 84 atoms): 29 to 793 s each on 16 vCPUs (AMD EPYC, Intel Xeon).", "r²SCAN+rVV10 single point on a slab in our DFT code, with a search for lower electronic states, 2 runs (80 to 84 atoms): 329 to 399 s each on 16 vCPUs (Intel Xeon).", "optB88-vdW single point on a slab in our DFT code, with a search for lower electronic states, 2 runs (80 to 84 atoms): 81 to 164 s each on 16 vCPUs (AMD EPYC, Intel Xeon).", "RPBE single point on a slab in our DFT code, with a search for lower electronic states, 2 runs (80 to 84 atoms): 51 s each on 16 vCPUs (AMD EPYC).", "searches for saddles and their ends with a learned potential, and not DFT (84 atoms): 20 s on one shared H100.", "rev-vdW-DF2 force constants of an adsorbate by finite differences in our DFT code (84 atoms): 730 s on 16 vCPUs (Intel Xeon)."]}